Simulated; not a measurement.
{"formula": "Cu2Al5", "space_group": "C2/c", "property": "relaxed structure and formation energy", "method": {"name": "r²SCAN", "program": "dft", "known_error": "On alloys and other crystals with few anions or none in our tests, it missed measured formation enthalpies by 0.05 eV per atom and volumes by 1.5% on average. Its competing phases and elements may have used any of our builds. Put on one zero, their energies agreed within 0.13 meV per atom in nine of ten, but about one magnetic run in fifty ended in another state."}, "notes": ["A learned potential took the relaxation's first steps, and DFT finished it. No distortion of lower symmetry was looked for, except any that an order of spins or orbitals brings, so the crystal may be unstable against one.", "The hull is built from a list of measured and predicted phases of these elements, in the same method. Most of those were relaxed by a learned potential and then loosely by DFT, which in a few left the potential's cell as it was.", "In our tests the cohesive energies of 22 transition metals missed by 0.4 eV per atom on average, and a compound carries its elements' errors in proportion.", "The states at the Fermi level are averaged over about 0.1 eV.", "A label such as Al1 counts that element's sites, in the structure's order.", "The formation energy is relative to fcc Cu and fcc Al.", "Our list of phases has no other structure of this formula, so none was compared."], "structure": {"cell": {"a": 12.814, "b": 5.163, "c": 6.563, "beta": 101.44}, "sites": [["Cu", "8f", 0.1082, 0.2118, 0.0841], ["Al", "4e", 0, 0.8825, 0.25], ["Al", "8f", 0.09, 0.3454, 0.4415], ["Al", "8f", 0.2204, 0.0826, 0.8201]], "relaxed_in": "r²SCAN", "before_relaxation": {"source": "a calculated one from the Alexandria database", "space_group": "C2/c", "cell": {"a": 13.072, "b": 5.059, "c": 6.702, "beta": 100.21}, "sites": [["Cu", "8f", 0.1076, 0.2034, 0.082], ["Al", "4e", 0, 0.8653, 0.25], ["Al", "8f", 0.0922, 0.342, 0.4381], ["Al", "8f", 0.2206, 0.0929, 0.8166]]}}, "values": {"formation_energy_eV_per_atom": -0.062, "energy_above_hull_meV_per_atom": 118, "cohesive_energy_eV_per_atom": 3.74, "band_gap_eV": 0.0, "states_at_fermi_level_per_eV_per_atom": 0.24, "unenhanced_sommerfeld_coefficient_mJ_per_K2_per_mol_of_atoms": 0.56, "density_g_per_cm3": 4.09, "volume_Å3_per_atom": 15.2, "magnetic_order": "none", "dimensions_of_bonding": 3, "is_polar": false, "nearest_neighbours_Å": {"Cu–Al": 2.4}, "neighbours": {"Cu": "9 Al (8 at 2.40 to 2.60 and 1 at 3.02 Å)", "Al1": "4 Cu (2 at 2.40 and 2 at 2.57 Å) and 8 Al (4 at 2.78, 2 at 2.84 and 2 at 3.17 Å)", "Al2": "4 Cu (3 at 2.46 to 2.60 and 1 at 3.02 Å) and 8 Al at 2.78 to 3.17 Å", "Al3": "3 Cu (1 at 2.41, 1 at 2.43 and 1 at 2.55 Å) and 7 Al at 2.78 to 3.03 Å"}, "shortest_distances_of_other_pairs_Å": {"Cu–Cu": 3.53}, "lowest_mixture_of_other_formulas": [{"formula": "CuAl2", "space_group": "Fm-3m", "share_of_atoms": 0.857, "formation_energy_eV_per_atom": -0.211, "structure_is_from": "the Materials Project"}, {"formula": "Al", "share_of_atoms": 0.143}], "energy_above_that_mixture_meV_per_atom": 118}, "notes_on_the_results": {"notes": ["No moments survive from a start with parallel spins."]}, "run_times": {"relaxation_and_ground_state": ["The learned potential PET-MAD, first guess at the structure, which DFT may not use (14 atoms): 12 s on 4 vCPUs (Intel Xeon).", "r²SCAN single point, 2 runs (14 atoms): 18 s (50 k-points, spin-polarised) and 29 s (192 k-points, light settings) on 4 vCPUs (Intel Xeon).", "r²SCAN single point, 2 runs (14 atoms): 6 s (192 k-points, spin-polarised, light settings) and 7 s (480 k-points) on 16 vCPUs (AMD EPYC).", "r²SCAN relaxation, 2 runs (14 atoms): 12 s (192 k-points, 7 steps) and 32 s (480 k-points, 9 steps) on 16 vCPUs (AMD EPYC).", "r²SCAN single point with band energies (14 atoms, 243 k-points, bands at 315 k-points): 17 s on 16 vCPUs (Intel Xeon).", "Together these used 24 vCPU-minutes."]}}